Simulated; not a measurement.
{"step": "AlH(N(CH3)3)* → Al(N(CH3)3)* + H*", "face": "Rh(111)", "about": "Part of a network of reactions for the thermal atomic layer deposition of Rh on itself. The slab was cut from the crystal at rev-vdW-DF2's lattice (a = 3.811 Å), and is 6.6 Å thick, with its lowest 50% of atoms held. In rev-vdW-DF2's tests of this slab with Cl, CO and an adatom, a finer k-mesh than the energies' moved an energy of adsorption by up to 0.01 eV (0.6%), a wider cell (where the site was the same) by 0.04 eV (2.1%), and more held layers by 0.06 eV (3.0%), where the percentages are of those energies' mean size. The clean slab has no moment in rev-vdW-DF2, but r²SCAN+rVV10 has a magnetic state that is 3 meV an atom lower, which isn't used.", "method": "Plane-wave PAW DFT in our DFT code. rev-vdW-DF2 made the structures and vibrations, from starts that learned potentials proposed, and r²SCAN+rVV10, optB88-vdW and RPBE are single points on those structures. optB88-vdW is close kin to rev-vdW-DF2, so their agreement shows little, and RPBE has no dispersion, so it binds large fragments too weakly. A star marks what is adsorbed. Each fragment is alone in its cell on a clean face, where a film that grows is crowded and rough. Energies are electronic, with no zero-point energy unless they say so. The slab is Rh64, with its lowest 32 atoms held, in a cell of 1.01 nm² by 25 Å, with a dipole correction. Its k-mesh is 2×2 shifted for structures and 3×3 shifted for energies, which are extrapolated from a Gaussian smearing of 0.2 eV. Each energy had a search for lower electronic states. rev-vdW-DF2's also tested for a magnet, and the other methods have spin only where it found one. Wavenumbers are with the slab held still, so by the reduced mass the stretch of a bond to one of its atoms is too low, by up to about half where that atom is much the lighter. Reactants and products are each at their lowest found, and apart, from runs that aren't among those timed here. Atoms count as bonded within 1.22 times the sum of their covalent radii plus 0.1 Å, and hollows of different stacking aren't told apart.", "search": "The learned potential PET-MAD began 18 scans and 40 guesses with the bonds half made, and refined the lowest, which it also tried at 24 other places. Another learned potential climbed from 32 copies of the lowest tops. DFT tried 2 of the lowest paths, and a lower one may exist. Moves between sites and conformers are taken to be faster than the step. One calculator jumped between all these structures, which is the likely cause of any warning on its trajectory's energy.", "known_errors": ["Against 15 barriers of small molecules on Ru, Rh, Ir and NiAl, derived from measurements (three are those of functionals that match molecular beams, one of them RPBE), the mean absolute error was 0.41 eV (46% of the mean size) in rev-vdW-DF2, 0.50 (55%) in r²SCAN+rVV10, 0.35 (39%) in optB88-vdW and 0.16 (18%) in RPBE. On average rev-vdW-DF2 put the 7 from the gas 0.56 eV (77%) too low, the 5 splittings on the surface 0.29 eV (31%) too low and the 3 recombinations 0.28 eV (22%) too high. In rev-vdW-DF2, 29 differences between them of over 0.2 eV (0.87 on average) were 58% off, and 86% had the right sign. So rev-vdW-DF2 missed our pass mark (0.2 eV and 25%, with differences under 50% off and 85% right in sign). RPBE met it. Trends between faces are barely tested. No measured case had a halogen, a precursor or a large ligand, or was on Mo or a silicide.", "In all 26 whole reactions that were checked against tabulated enthalpies (of metal halides, carbonyls and RuO₄), all four methods put the way from the gaseous precursor to the film too far uphill, by a mean 1.6 to 1.9 eV a molecule (47% to 57% of the mean size). Their spread doesn't show this error, and how it's shared among the steps is unknown.", "A random 162 steps were searched again on PET-MAD alone, about three times as hard and from another seed. In rev-vdW-DF2 its top was over 0.1 eV lower (about 14% of a typical barrier) in 24, and that much higher in 11. Only 10 of the lower ones were converged saddles that lead to the products, and those were at most 0.5 eV lower.", "As a test of the program alone, VASP made r²SCAN+rVV10 single points on the same structures for 1099 steps of smaller fragments without spin. Its barriers differed from our DFT code's by a mean 0.004 eV (0.6% of their mean size), and by at most 0.03."], "outcome": "The top is a saddle that was converged on DFT's forces, with a negative curvature along its mode. DFT relaxations from its two sides gave the structures before and after it. Those could stop at 0.05 eV/Å, so either may be a shelf and no true minimum.", "top_above_the_reactants_eV": {"rev-vdW-DF2": 0.04, "r²SCAN+rVV10": 0.06, "optB88-vdW": 0.06, "RPBE": 0.05, "range": "0.02 eV, of values near zero (0.02 eV without RPBE)"}, "reaction_energy_eV": {"rev-vdW-DF2": -0.08, "r²SCAN+rVV10": -0.06, "optB88-vdW": -0.05, "RPBE": -0.08, "range": "0.03 eV, of values near zero (0.03 eV without RPBE)", "signs": "agree"}, "rates": {"about": "By transition-state theory, at kT/h over the highest in free energy of the top and the two sides, with no tunnelling, diffusion or count of equivalent paths. Where two fragments meet, a constant is per site, and is to be multiplied by both coverages. The adsorbate's atoms vibrate harmonically on a rigid slab, with imaginary modes and those under 50 cm⁻¹ raised to that, which understates the entropy of what is loosely bound.", "°C": [200, 300, 400], "forward": "In every method its free energy only falls, so it's at the theory's ceiling of kT/h, about 1e13 per s.", "backward": {"rev-vdW-DF2_zero_point_change_to_the_top_eV": -0.04, "rev-vdW-DF2_prefactor_over_the_top_at_300_°C_per_s": "2.4e+13", "log10_rate_constant_per_s": {"rev-vdW-DF2": [12.1, 12.3, 12.5], "r²SCAN+rVV10": [12.3, 12.6, 12.7], "optB88-vdW": [12.4, 12.6, 12.8], "RPBE": [12.1, 12.4, 12.6], "range": [0.3, 0.3, 0.3], "range_without_RPBE": [0.3, 0.3, 0.3]}}}, "in_rev-vdW-DF2": {"apart": {"AlH(N(CH3)3)*": "Al to 3 Rh; H to 1 Rh", "Al(N(CH3)3)*": "Al to 3 Rh", "H*": "H to 3 Rh"}, "along_the_path": {"before": {"eV_against_the_top_on_the_structures_mesh": -0.03, "parting_Al1–H15_Å": 2.0, "bonded": "Al to 3 Rh; H to 1 Rh"}, "top": {"eV_against_the_top_on_the_structures_mesh": 0.0, "parting_Al1–H15_Å": 2.47, "bonded": "Al to 3 Rh; H to 1 Rh"}, "after": {"eV_against_the_top_on_the_structures_mesh": -0.15, "parting_Al1–H15_Å": 3.25, "bonded": "Al to 3 Rh; H to 3 Rh"}}, "at_the_top": {"bonds_to_the_slab_Å": {"Al1–Rh(s)": [2.36, 2.37, 2.37], "H15–Rh(s)": [1.61]}, "own_bonds_Å": {"Al1–N6": 2.0, "C2–N6": 1.49, "N6–C7": 1.49, "N6–C11": 1.49}, "bader_charge_e": 1.7, "bader_charges_e": {"Al1": 1.87, "C2": 0.28, "N6": -1.17, "C7": 0.27, "C11": 0.27}, "work_function_eV": {"clean": 5.43, "with_it": 3.05}, "d_band_centre_of_the_bonded_atoms_when_clean_eV": -1.77, "largest_move_of_a_slab_atom_Å": 0.14, "wavenumbers_cm-1": "361i 36 44 47 135 143 150 151 228 248 257 275 276 404 407 410 549 791 976 980 1038 1082 1083 1223 1227 1228 1395 1395 1424 1431 1432 1435 1452 1454 1462 1820 2929 2931 2935 3014 3014 3015 3037 3038 3042", "structure_Å": "Al1 0.00 0.00 1.74; C2 -0.99 0.74 4.33; H3 -0.92 0.74 5.43; H4 -1.00 1.77 3.95; H5 -1.92 0.24 4.02; N6 0.17 0.02 3.74; C7 1.44 0.70 4.09; H8 2.28 0.18 3.60; H9 1.42 1.73 3.72; H10 1.58 0.69 5.19; C11 0.19 -1.40 4.20; H12 1.03 -1.92 3.72; H13 -0.74 -1.89 3.91; H14 0.31 -1.43 5.30; H15 -0.06 2.46 1.52; Rh(s) 1.43 -0.78 0.02; Rh(s) -0.02 1.70 0.10; Rh(s) -1.45 -0.77 0.03"}}, "run_times": ["a search for a fragment's poses with the learned potential PET-MAD (79 atoms): 497 s on 16 vCPUs (AMD EPYC).", "a search for a step's saddles with the learned potential PET-MAD (79 atoms): 522 s on 16 vCPUs (AMD EPYC).", "rev-vdW-DF2 search for a saddle and its ends in our DFT code, with the learned potential PET-MAD choosing the steps (79 atoms): 1,403 s on 16 vCPUs (Intel Xeon).", "rev-vdW-DF2 relaxation of a slab in our DFT code (64 atoms): 27 s on 16 vCPUs (AMD EPYC).", "rev-vdW-DF2 single point on a slab in our DFT code, with a search for lower electronic states, 3 runs (64 to 79 atoms): 18 to 288 s each on 16 vCPUs (AMD EPYC).", "r²SCAN+rVV10 single point on a slab in our DFT code, with a search for lower electronic states, 2 runs (64 to 79 atoms): 101 to 593 s each on 16 vCPUs (AMD EPYC, Intel Xeon).", "optB88-vdW single point on a slab in our DFT code, with a search for lower electronic states, 2 runs (64 to 79 atoms): 40 to 136 s each on 16 vCPUs (AMD EPYC, Intel Xeon).", "RPBE single point on a slab in our DFT code, with a search for lower electronic states, 2 runs (64 to 79 atoms): 29 to 55 s each on 16 vCPUs (AMD EPYC).", "searches for saddles and their ends with a learned potential, and not DFT (79 atoms): 35 s on one shared H100.", "rev-vdW-DF2 force constants of an adsorbate by finite differences in our DFT code, 3 runs (79 atoms): 612 to 737 s each on 16 vCPUs (AMD EPYC, Intel Xeon)."]}